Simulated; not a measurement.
{"formula": "OsSi", "space_group": "P2_13", "property": "relaxed structure and ground state", "method": {"name": "PBE+D3", "program": "dft", "in_general": "The crystal is relaxed with density functional theory in a plane-wave PAW code, using PBE+D3, with spin. That is PBE, a GGA functional, with the D3(BJ) correction for dispersion forces. DFT starts from a learned potential's guess (PET-MAD or PET-OMat) where that lies near the starting structure, and from the starting structure too where the guess goes far. A few collinear magnetic orders are tried wherever a moment survives, and the relaxation keeps the starting symmetry unless such an order lowers it. All this is at 0 K, for perfectly ordered crystals, without zero-point energy, spin–orbit coupling or a Hubbard U."}, "values": {"volume_Å3_per_atom": 13.31, "density_g_per_cm3": 13.62, "formation_energy_eV_per_atom": -0.432, "band_gap_eV": 0.51, "least_direct_gap_eV": 0.57, "magnetic_order": "none"}, "structure": {"cell": {"a": 4.74}, "sites": [["Os", "4a", 0.1233, 0.1233, 0.1233], ["Si", "4a", 0.4129, 0.4129, 0.4129]], "relaxed_in": "PBE+D3", "starting_structure": "a measured one from the Crystallography Open Database", "before_relaxation": {"space_group": "P2_13", "cell": {"a": 4.729}, "sites": [["Os", "4a", 0.11, 0.11, 0.11], ["Si", "4a", 0.41, 0.41, 0.41]]}}, "measured": ["Measured at an unlisted temperature: a = 4.729 Å (Korst et al., Journal of Physical Chemistry 61, 1541, 1957; COD 1527671). The relaxed volume is 0.7% larger. In the measured cell, the relaxed fractional coordinates put every atom within 0.11 Å of its measured place."], "notes_on_the_results": {"notes": ["Relaxed OsSi: space group P2_13, 8 atoms in the primitive cell, 13.31 Å³ per atom, 13.62 g/cm³", "Neighbours: Os has 7 Si (1 at 2.38, 3 at 2.42 and 3 at 2.74 Å) and 6 Os at 2.90 Å. Si has 7 Os (1 at 2.38, 3 at 2.42 and 3 at 2.74 Å). The shortest Si–Si distance is 2.95 Å.", "Formation energy: −0.432 eV per atom, from hcp Os (space group P6_3/mmc) and Si (space group Fd-3m).", "Magnetism: no moments survive from a start with parallel spins.", "Band gap (PBE+D3): 0.51 eV, indirect, from a point near k = (0.28, 0, 0) to a point near k = (0.4, 0.08, 0). At their nearest, the two edges' k-points lie 0.19 Å⁻¹ apart. The least direct gap is 0.57 eV, at a point near k = (0.36, 0.08, 0). Here k is in the reciprocal axes of the conventional cell."]}, "run_times": {"this_calculation": ["PBE+D3 single point, 2 runs (8 atoms): 3 s (432 k-points) and 5 s (5×5×5 k-mesh, spin-polarised) on 4 vCPUs (AMD EPYC).", "PBE+D3 relaxation (8 atoms, 250 k-points, 5 steps): 13 s on 4 vCPUs (AMD EPYC).", "PBE+D3 single point with band energies, 4 runs (8 atoms, 250 k-points): from 3 s (bands at 10 k-points) to 10 s (bands at 34 k-points) on 4 vCPUs, summing to 25 s.", "s-dftd3, D3 dispersion energies at several volumes (8 atoms): 1 s on 4 vCPUs (AMD EPYC).", "Together these used 3.1 vCPU-minutes."]}}